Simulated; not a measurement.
{"formula": "SnTaNbO6", "space_group": "Cm", "property": "spin–orbit splittings at the band edges", "method": {"name": "r²SCAN with spin–orbit coupling", "program": "dft", "known_error": "In our tests on 11 semiconductors with no atom heavier than tellurium, r²SCAN's split-off energies were typically 5% under the measured ones (in Carrier and Wei, arXiv:cond-mat/0403409), while its gaps are usually too narrow, and its spin splittings have had only one test against measurement (Sakano et al., arXiv:1205.3005)."}, "notes": ["The bands, and so the gap, were made self-consistent with spin–orbit coupling, with no atom moved.", "Coordinates of k are in the reciprocal axes of the conventional cell.", "The remaining notes are on the crystal's structure and ground state.", "The gap in r²SCAN is typically 20 to 30% too narrow, by our tests."], "structure": {"cell": {"a": 9.937, "b": 3.839, "c": 7.643, "beta": 113.42}, "sites": [["Sn", "2a", 0, 0, 0], ["Ta", "2a", 0.1856, 0, 0.6486], ["Nb", "2a", 0.8271, 0, 0.4028], ["O", "2a", 0.0358, 0, 0.7371], ["O", "2a", 0.3076, 0, 0.4664], ["O", "2a", 0.3534, 0, 0.8748], ["O", "2a", 0.7009, 0, 0.1607], ["O", "2a", 0.7088, 0, 0.5972], ["O", "2a", 1.0049, 0, 0.3827]], "relaxed_in": "r²SCAN", "starting_structure": "a calculated one, made by putting other elements into a structure from the Materials Project or the Crystallography Open Database and relaxing it with the learned potential PET-OMat"}, "values": {"r²SCAN_gap_without_the_coupling_eV": 2.4, "r²SCAN_gap_with_the_coupling_eV": 2.38, "valence_top_at": "near k = (0.02, 0.4, −0.5)", "conduction_bottom_at": "zone-boundary point k = (1, 0, −0.5)", "valence_spin_splitting_meV": 16, "conduction_spin_splitting_meV": 0, "conduction_spin_splitting_coefficient_α_eV_Å": 0.14}, "ground_state": {"method": "r²SCAN", "program": "dft", "energy_above_hull_meV_per_atom": 86, "magnetic_order": "none"}, "notes_on_the_results": {"notes": ["Without the coupling, neither edge is a threefold level that lies clear of the other bands, so no split-off energy is given.", "Spins at the valence edge: the band's two branches lie 16 meV apart, with their spins along [1 0 −1]. The edge is a valley away from the k-points at which time reversal makes them meet, so it has no linear coefficient.", "Spins at the conduction edge: the band's two branches lie within 1 meV of each other. Near the zone-boundary point k = (1, 0, −0.5) they part by 2αk, with a linear coefficient α of 0.14 eV Å along [0 1 0] and next to nothing across it. The spins keep mostly to one axis, along [1 0 −2]. Their component along it makes up 94% of their squared length, with each direction of k weighted by its splitting squared. Rashba's pattern makes up 71% of the spins' squared length, with the same weights."]}, "run_times": {"this_property": ["r²SCAN+SOC single point with band energies (9 atoms, 72 k-points, with a search for the band edges over many further k-points): 19 s on 16 vCPUs (AMD EPYC)."]}}